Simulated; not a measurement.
{"formula": "NbSeCl3", "space_group": "P2/c", "property": "point defect", "of": {"defect": "Br on Cl's site", "site": ["Cl", "4g", 0.3612, 0.2905, 0.0673]}, "method": {"name": "r²SCAN+rVV10 supercell at one k-point, searched from several starting structures in PBEsol, corrected for its size, and set against HSE06's band edges", "program": "VASP 6.6.1, with our DFT code for the band edges and the permittivity, and pydefect 0.10.1 for the correction"}, "notes": ["Charges from +2 to −2 were calculated, in a supercell of 80 atoms whose images lie 13.4 Å apart. There, at one mean-value k-point, away from Γ, VASP relaxed 16 defect structures with PBEsol, and then, with r²SCAN+rVV10, the best at each charge that the defect held. A relaxation stops, often at its first step in the second functional, once it is predicted to gain under 4 meV more in the first or 8 meV in the second, and that gain is counted. One that runs out of steps may have up to 50 meV left. The size correction (after Kumagai and Oba) uses a static permittivity of 4.6 to 8.7 by axis. Of three sites it is on the one that is lowest at a charge of 0, by 0.05 and 0.07 eV in PBEsol. Its other charges were started only there, and on another site its levels may differ.", "Br₂ and Cl₂ are taken as no richer than at 1000 K and 1 bar, and all else is at 0 K.", "An electron that might trap itself beside it wasn't sought. Only the nearest neighbours are listed, so longer bonds may be left out."], "caution": "The crystal's structure or ground state is in some doubt; see the notes after the results.", "structure": {"cell": {"a": 6.255, "b": 6.715, "c": 11.932, "beta": 98.67}, "sites": [["Nb", "4g", 0.0732, 0.145, 0.1459], ["Se", "4g", 0.1719, 0.429, 0.3016], ["Cl", "4g", 0.1563, 0.1793, 0.5446], ["Cl", "4g", 0.2508, 0.0507, 0.8046], ["Cl", "4g", 0.3612, 0.2905, 0.0673]], "relaxed_in": "r²SCAN+rVV10", "starting_structure": "a measured one from the Crystallography Open Database"}, "values": {"host_band_gap_eV": 1.81, "stable_charges": [0], "transition_levels": [], "formation_energy_with_fermi_level_at_valence_band_top_eV": {"0": 0.41}, "formation_energy_with_fermi_level_in_mid_gap_eV": 0.41, "growth_for_these_energies": {"favours_the_defect": "most", "chemical_potentials_from_elements_at_0_K_eV": {"Br": -1.08, "Cl": -1.39}, "in_equilibrium_with": ["Br₂ gas at 1000 K and 1 bar", "solid NbSe₂Cl₂ from the Materials Project", "solid Nb₃SeCl₇ (structure by analogy)"]}}, "ground_state": {"method": "r²SCAN+rVV10", "program": "our DFT code", "energy_above_hull_meV_per_atom": 0, "magnetic_order": "none"}, "notes_on_the_results": {"notes": ["Aligned by the mean electrostatic potential, HSE06's valence-band top lies 0.41 eV below r²SCAN+rVV10's, and its conduction-band bottom 0.40 eV above r²SCAN+rVV10's, whose gap is 1.00 eV with the supercell's settings. Unless it is said below, a deep level stays put while those edges move, so its depth changes by that edge's shift.", "The defect is neutral at every Fermi level, with no level in the gap.", "At a charge of 0, it has 1 Nb at 2.53 Å, where Cl had 1 Nb at 2.36 Å.", "The remaining notes are on the crystal's structure and ground state.", "At its size, the gap in r²SCAN+rVV10 is typically 20 to 40% too narrow, by our tests, and can be under half the real one."], "on_the_method": {"known_error": "This sort of defect wasn't checked systematically, but donors' levels deeper than 0.1 eV were 0.4 eV from measured ones on average, and anion vacancies' 0.6 eV; formation energies were 0.5 eV off for Schottky and Frenkel pairs, nearly all in halides, and a like calculation of neutral oxygen vacancies was 0.8 eV off."}}, "run_times": {"this_property": ["Our DFT code, r²SCAN single point (20 atoms, 24 k-points): 12 s on 4 vCPUs (AMD EPYC).", "Our DFT code, r²SCAN single point (20 atoms, 90 k-points): 11 s on 16 vCPUs (AMD EPYC).", "Our DFT code, r²SCAN single point with band energies, 2 runs (20 atoms, 24 k-points): 15 s (bands at 33 k-points) and 19 s (bands at 76 k-points) on 16 vCPUs (AMD EPYC).", "Our DFT code, r²SCAN single point with band energies (20 atoms, 24 k-points, bands at 8 k-points): 16 s on 4 vCPUs (AMD EPYC).", "Our DFT code, HSE06 single point with band energies (20 atoms, 36 k-points, bands at 2 k-points): 4.6 min on 32 vCPUs (AMD EPYC).", "Our DFT code, r²SCAN single point with band energies (20 atoms, 50 k-points, bands at 4 k-points): 8 s on 16 vCPUs (AMD EPYC).", "Our DFT code, r²SCAN DFPT Γ-point phonons, permittivity and Born charges with their ground state (20 atoms, 48 k-points, further k-points of its own for the field's response): 2.5 min on 16 vCPUs (AMD EPYC).", "pydefect, finite-size charge corrections, 11 runs: 2 to 3 s each on 4 vCPUs, summing to 26 s.", "Its runs, timed or not, include those on the perfect crystal, and any on an element, but not those behind its hull of competing phases."]}}